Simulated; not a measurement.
{"formula": "Sc2Pd2Au", "space_group": "C2/c", "property": "electric field gradients and quadrupole couplings", "method": {"name": "r²SCAN", "program": "our DFT code", "known_error": "These runs use's own PAW data, which differ from the ground state's."}, "notes": ["The gradients are for atoms at rest. Vzz is the tensor's principal value of largest size. A coupling is the size of eQVzz/h, for the isotope's tabulated quadrupole moment Q (Stone, IAEA, INDC(NDS)-0833, 2021).", "Spin–orbit coupling is left out, which can move the gradients at and beside Au. In our tests it moved some heavy elements' by next to nothing, and Bi's in Bi₂Se₃ by over half."], "caution": "Some of these results are doubtful; see the notes after them.", "values": {"sites": {"Sc": {"Vzz_1e21_V_per_m2": -1.17, "asymmetry": 0.25, "isotope": "45Sc", "quadrupole_coupling_size_MHz": 6.22, "highest_NQR_line_MHz": 1.33}, "Pd": {"Vzz_1e21_V_per_m2": 12.3, "asymmetry": 0.59, "isotope": "105Pd", "quadrupole_coupling_size_MHz": 196, "highest_NQR_line_MHz": 55.6}, "Au": {"Vzz_1e21_V_per_m2": 14.7, "asymmetry": 0.44, "Vzz_axis": "at 73° to its shortest bond (to Sc)", "isotope": "197Au", "quadrupole_coupling_size_MHz": 195, "highest_NQR_line_MHz": 100}}}, "structure": {"cell": {"a": 9.598, "b": 5.361, "c": 7.511, "beta": 111.76}, "sites": [["Sc", "8f", 0.1627, 0.147, 0.1487], ["Pd", "8f", 0.1229, 0.3692, 0.4785], ["Au", "4e", 0, 0.7835, 0.25]], "relaxed_in": "r²SCAN", "starting_structure": "a calculated one from the Alexandria database"}, "ground_state": {"method": "r²SCAN", "program": "our DFT code", "energy_above_hull_meV_per_atom": 71, "magnetic_order": "none"}, "notes_on_the_results": {"notes": ["By Löwdin's projections in our DFT code, Au's d orbitals hold 9.60 electrons, and dxy + dx²−y² − (dxz + dyz)/2 − dz² is 0.00, with z along the axis of Vzz. These counts move charge from anions to cations, so they compare only between sites with like neighbours, and to about 0.03 electron. A positive imbalance makes Vzz more positive, but uneven p orbitals, which aren't counted, often outweigh it.", "The gradient at Pd is what is left of large parts that cancel. In our repeats of gradients over 0.3 × 10²¹ V/m² that passed our other checks, our DFT code's and VASP's sizes differed by over a quarter at 3 of 36 sites of Pd.", "The gradient at Au is less sure than the known error says. Those of linear gold(I) were 11 to 38% too small, and those of square-planar gold(III) up to 1.9 mm/s off, most of all where the measured one is near zero.", "At Sc and Pd, a coarser mesh of k-points may change the gradient by up to a quarter, or by 0.04 × 10²¹ V/m² where it is small."]}, "run_times": {"this_property": ["Our DFT code, r²SCAN single point with electric field gradients (10 atoms, 2,250 k-points): 97 s on 16 vCPUs (Intel Xeon).", "Our DFT code, r²SCAN single point with electric field gradients on a coarser k-mesh as a check (10 atoms, 1,152 k-points): 3.9 min on 4 vCPUs (Intel Xeon).", "Our DFT code, r²SCAN single point (10 atoms, 486 k-points): 21 s on 16 vCPUs (Intel Xeon).", "Together these used 47 vCPU-minutes."]}}